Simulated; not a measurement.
{"formula": "SrAl2SiO3N2", "space_group": "P2_12_12_1", "property": "infrared spectrum", "method": {"name": "r²SCAN, from the harmonic vibrations at Γ and the Born charges", "program": "dft", "known_error": "In our tests of r²SCAN on 200 measured infrared and Raman lines of 41 crystals, half of the frequencies were within 1.6% and nine in ten within 7%, soft ones worst, but no intensity was compared with a measurement."}, "notes": ["By symmetry, the optical modes are 27A, seen in Raman spectra alone; and 26B1 + 26B2 + 26B3, seen in both Raman and infrared spectra.", "Only a few kinds of bond are examined in naming a mode's motion, so it may also stretch others.", "The lines are at their harmonic, transverse frequencies. Stability away from Γ wasn't calculated. Intensities are areas, averaged over directions and for a mole of the formula as it's written. A relative one has the largest as 100, and is null where symmetry forbids the line. Brackets give the direction of the field that is absorbed. Only the main shares of the kinetic energy are given.", "The remaining notes are on the crystal's structure and ground state.", "The gap in r²SCAN is typically 20 to 30% too narrow, by our tests."], "caution": "Some of these results are doubtful; see the notes after them.", "values": {"infrared_active_lines": 78, "strongest_line_cm-1": 788, "its_intensity_km_per_mol": 838, "total_intensity_km_per_mol": 7350, "highest_polar_longitudinal_frequency_cm-1": 1035, "lines": [{"frequency_cm-1": 78, "symmetry": "A", "relative_intensity": null, "raman_active": true, "kinetic_energy": "Sr 66%"}, {"frequency_cm-1": 79, "symmetry": "B3 (∥ a)", "relative_intensity": 6, "raman_active": true, "kinetic_energy": "O 39%, Sr 30%, N 18%"}, {"frequency_cm-1": 86, "symmetry": "B1 (∥ c)", "relative_intensity": 0, "raman_active": true, "kinetic_energy": "Sr 59%, O 21%"}, {"frequency_cm-1": 88, "symmetry": "A", "relative_intensity": null, "raman_active": true, "kinetic_energy": "Sr 88%"}, {"frequency_cm-1": 97, "symmetry": "B2 (∥ b)", "relative_intensity": 0, "raman_active": true, "kinetic_energy": "Sr 88%"}, {"frequency_cm-1": 99, "symmetry": "B1 (∥ c)", "relative_intensity": 8, "raman_active": true, "kinetic_energy": "Sr 43%, N 24%, O 18%"}, {"frequency_cm-1": 103, "symmetry": "A", "relative_intensity": null, "raman_active": true, "kinetic_energy": "Sr 89%"}, {"frequency_cm-1": 107, "symmetry": "B1 (∥ c)", "relative_intensity": 0, "raman_active": true, "kinetic_energy": "Sr 66%, O 16%"}, {"frequency_cm-1": 113, "symmetry": "B2 (∥ b)", "relative_intensity": 6, "raman_active": true, "kinetic_energy": "Sr 81%"}, {"frequency_cm-1": 119, "symmetry": "B2 (∥ b)", "relative_intensity": 5, "raman_active": true, "kinetic_energy": "Sr 46%, O 37%"}, {"frequency_cm-1": 121, "symmetry": "B3 (∥ a)", "relative_intensity": 1, "raman_active": true, "kinetic_energy": "Sr 90%"}, {"frequency_cm-1": 129, "symmetry": "A", "relative_intensity": null, "raman_active": true, "kinetic_energy": "Sr 33%, O 23%, Al 18%"}, {"frequency_cm-1": 140, "symmetry": "B1 (∥ c)", "relative_intensity": 0, "raman_active": true, "kinetic_energy": "Sr 61%"}, {"frequency_cm-1": 144, "symmetry": "B3 (∥ a)", "relative_intensity": 0, "raman_active": true, "kinetic_energy": "Sr 94%"}, {"frequency_cm-1": 148, "symmetry": "B3 (∥ a)", "relative_intensity": 12, "raman_active": true, "kinetic_energy": "Sr 40%, O 31%"}, {"frequency_cm-1": 159, "symmetry": "B2 (∥ b)", "relative_intensity": 0, "raman_active": true, "kinetic_energy": "O 41%, N 28%, Al 19%"}, {"frequency_cm-1": 170, "symmetry": "B1 (∥ c)", "relative_intensity": 10, "raman_active": true, "kinetic_energy": "O 48%, Sr 26%, Al 18%"}, {"frequency_cm-1": 175, "symmetry": "B2 (∥ b)", "relative_intensity": 2, "raman_active": true, "kinetic_energy": "O 43%, Sr 34%, Al 18%"}, {"frequency_cm-1": 190, "symmetry": "A", "relative_intensity": null, "raman_active": true, "kinetic_energy": "O 72%"}, {"frequency_cm-1": 200, "symmetry": "A", "relative_intensity": null, "raman_active": true, "kinetic_energy": "O 47%, N 23%"}, {"frequency_cm-1": 202, "symmetry": "B3 (∥ a)", "relative_intensity": 3, "raman_active": true, "kinetic_energy": "O 66%"}, {"frequency_cm-1": 208, "symmetry": "A", "relative_intensity": null, "raman_active": true, "kinetic_energy": "O 64%"}, {"frequency_cm-1": 220, "symmetry": "B1 (∥ c)", "relative_intensity": 0, "raman_active": true, "kinetic_energy": "Al 43%, O 40%"}, {"frequency_cm-1": 220, "symmetry": "B3 (∥ a)", "relative_intensity": 0, "raman_active": true, "kinetic_energy": "O 55%, N 21%, Al 19%"}, {"frequency_cm-1": 220, "symmetry": "B2 (∥ b)", "relative_intensity": 0, "raman_active": true, "kinetic_energy": "O 50%, Al 34%"}, {"frequency_cm-1": 239, "symmetry": "A", "relative_intensity": null, "raman_active": true, "kinetic_energy": "O 38%, Al 37%"}, {"frequency_cm-1": 245, "symmetry": "B2 (∥ b)", "relative_intensity": 0, "raman_active": true, "kinetic_energy": "Si 33%, N 27%, O 24%"}, {"frequency_cm-1": 261, "symmetry": "A", "relative_intensity": null, "raman_active": true, "kinetic_energy": "O 51%, Al 28%, N 19%"}, {"frequency_cm-1": 261, "symmetry": "B1 (∥ c)", "relative_intensity": 0, "raman_active": true, "kinetic_energy": "O 85%"}, {"frequency_cm-1": 263, "symmetry": "B3 (∥ a)", "relative_intensity": 0, "raman_active": true, "kinetic_energy": "O 44%, N 39%"}, {"frequency_cm-1": 273, "symmetry": "B3 (∥ a)", "relative_intensity": 0, "raman_active": true, "kinetic_energy": "O 49%, Al 43%"}, {"frequency_cm-1": 285, "symmetry": "A", "relative_intensity": null, "raman_active": true, "kinetic_energy": "O 40%, Al 28%, Si 17%"}, {"frequency_cm-1": 288, "symmetry": "B1 (∥ c)", "relative_intensity": 5, "raman_active": true, "kinetic_energy": "O 64%"}, {"frequency_cm-1": 297, "symmetry": "B2 (∥ b)", "relative_intensity": 1, "raman_active": true, "kinetic_energy": "O 58%, Al 22%"}, {"frequency_cm-1": 303, "symmetry": "B3 (∥ a)", "relative_intensity": 3, "raman_active": true, "kinetic_energy": "O 47%, Al 24%, Si 19%"}, {"frequency_cm-1": 317, "symmetry": "B2 (∥ b)", "relative_intensity": 2, "raman_active": true, "kinetic_energy": "O 63%, Al 24%"}, {"frequency_cm-1": 318, "symmetry": "B1 (∥ c)", "relative_intensity": 2, "raman_active": true, "kinetic_energy": "N 47%, O 38%"}, {"frequency_cm-1": 321, "symmetry": "B3 (∥ a)", "relative_intensity": 1, "raman_active": true, "kinetic_energy": "O 52%, Al 37%"}, {"frequency_cm-1": 335, "symmetry": "A", "relative_intensity": null, "raman_active": true, "kinetic_energy": "O 49%, Al 29%, N 15%"}, {"frequency_cm-1": 343, "symmetry": "B1 (∥ c)", "relative_intensity": 0, "raman_active": true, "kinetic_energy": "O 38%, Al 26%, Si 19%"}, {"frequency_cm-1": 348, "symmetry": "A", "relative_intensity": null, "raman_active": true, "kinetic_energy": "Al 41%, O 32%, N 20%"}, {"frequency_cm-1": 353, "symmetry": "B1 (∥ c)", "relative_intensity": 0, "raman_active": true, "kinetic_energy": "O 63%"}, {"frequency_cm-1": 353, "symmetry": "B2 (∥ b)", "relative_intensity": 31, "raman_active": true, "kinetic_energy": "O 68%"}, {"frequency_cm-1": 356, "symmetry": "B3 (∥ a)", "relative_intensity": 2, "raman_active": true, "kinetic_energy": "Al 42%, O 30%"}, {"frequency_cm-1": 358, "symmetry": "B2 (∥ b)", "relative_intensity": 2, "raman_active": true, "kinetic_energy": "O 46%, Al 27%, N 20%"}, {"frequency_cm-1": 366, "symmetry": "B2 (∥ b)", "relative_intensity": 1, "raman_active": true, "kinetic_energy": "O 54%, N 25%"}, {"frequency_cm-1": 385, "symmetry": "A", "relative_intensity": null, "raman_active": true, "kinetic_energy": "N 51%, O 31%"}, {"frequency_cm-1": 399, "symmetry": "B1 (∥ c)", "relative_intensity": 2, "raman_active": true, "kinetic_energy": "O 43%, Al 39%"}, {"frequency_cm-1": 405, "symmetry": "B3 (∥ a)", "relative_intensity": 3, "raman_active": true, "kinetic_energy": "O 47%, Al 24%, N 19%"}, {"frequency_cm-1": 426, "symmetry": "A", "relative_intensity": null, "raman_active": true, "kinetic_energy": "O 65%, Si 22%"}, {"frequency_cm-1": 437, "symmetry": "B2 (∥ b)", "relative_intensity": 4, "raman_active": true, "kinetic_energy": "Al 56%, N 18%"}, {"frequency_cm-1": 437, "symmetry": "B3 (∥ a)", "relative_intensity": 0, "raman_active": true, "kinetic_energy": "Si 31%, O 31%, Al 19%"}, {"frequency_cm-1": 438, "symmetry": "B1 (∥ c)", "relative_intensity": 1, "raman_active": true, "kinetic_energy": "Al 50%, O 21%"}, {"frequency_cm-1": 452, "symmetry": "B3 (∥ a)", "relative_intensity": 38, "raman_active": true, "kinetic_energy": "Al 39%, N 36%, O 17%"}, {"frequency_cm-1": 453, "symmetry": "A", "relative_intensity": null, "raman_active": true, "kinetic_energy": "Al 48%, Si 19%, O 19%"}, {"frequency_cm-1": 468, "symmetry": "B1 (∥ c)", "relative_intensity": 29, "raman_active": true, "kinetic_energy": "N 39%, Al 33%"}, {"frequency_cm-1": 468, "symmetry": "B2 (∥ b)", "relative_intensity": 1, "raman_active": true, "kinetic_energy": "N 33%, Al 31%, O 31%"}, {"frequency_cm-1": 471, "symmetry": "B3 (∥ a)", "relative_intensity": 0, "raman_active": true, "kinetic_energy": "Si 27%, N 26%, O 25%"}, {"frequency_cm-1": 482, "symmetry": "A", "relative_intensity": null, "raman_active": true, "kinetic_energy": "O 29%, N 29%, Si 27%"}, {"frequency_cm-1": 491, "symmetry": "B2 (∥ b)", "relative_intensity": 11, "raman_active": true, "kinetic_energy": "Al 38%, O 27%, Si 20%"}, {"frequency_cm-1": 509, "symmetry": "B3 (∥ a)", "relative_intensity": 5, "raman_active": true, "kinetic_energy": "Al 35%, O 34%, Si 18%"}, {"frequency_cm-1": 516, "symmetry": "B1 (∥ c)", "relative_intensity": 9, "raman_active": true, "kinetic_energy": "Al 40%, O 31%, Si 17%"}, {"frequency_cm-1": 521, "symmetry": "A", "relative_intensity": null, "raman_active": true, "kinetic_energy": "Al 47%, Si 27%, O 15%"}, {"frequency_cm-1": 542, "symmetry": "B2 (∥ b)", "relative_intensity": 1, "raman_active": true, "kinetic_energy": "Al 67%, O 16%"}, {"frequency_cm-1": 545, "symmetry": "B1 (∥ c)", "relative_intensity": 0, "raman_active": true, "kinetic_energy": "Al 57%, O 26%"}, {"frequency_cm-1": 596, "symmetry": "A", "relative_intensity": null, "raman_active": true, "kinetic_energy": "Al 55%, Si 19%"}, {"frequency_cm-1": 611, "symmetry": "B1 (∥ c)", "relative_intensity": 5, "raman_active": true, "kinetic_energy": "Al 34%, O 34%, N 17%"}, {"frequency_cm-1": 618, "symmetry": "B2 (∥ b)", "relative_intensity": 5, "raman_active": true, "kinetic_energy": "Al 48%, O 21%, Si 18%"}, {"frequency_cm-1": 623, "symmetry": "B3 (∥ a)", "relative_intensity": 0, "raman_active": true, "kinetic_energy": "Al 46%, Si 29%, O 19%"}, {"frequency_cm-1": 631, "symmetry": "A", "relative_intensity": null, "raman_active": true, "kinetic_energy": "Al 36%, Si 34%, O 23%"}, {"frequency_cm-1": 640, "symmetry": "B3 (∥ a)", "relative_intensity": 12, "raman_active": true, "kinetic_energy": "Al 47%, Si 29%, O 23%"}, {"frequency_cm-1": 650, "symmetry": "B1 (∥ c)", "relative_intensity": 34, "raman_active": true, "kinetic_energy": "Al 38%, Si 28%, N 22%"}, {"frequency_cm-1": 652, "symmetry": "A", "relative_intensity": null, "raman_active": true, "kinetic_energy": "Al 61%, O 34%"}, {"frequency_cm-1": 660, "symmetry": "B2 (∥ b)", "relative_intensity": 0, "raman_active": true, "kinetic_energy": "Si 45%, Al 29%, O 19%"}, {"frequency_cm-1": 671, "symmetry": "B1 (∥ c)", "relative_intensity": 0, "raman_active": true, "kinetic_energy": "Al 39%, Si 34%, O 23%"}, {"frequency_cm-1": 672, "symmetry": "B3 (∥ a)", "relative_intensity": 2, "raman_active": true, "kinetic_energy": "Al 57%, O 30%"}, {"frequency_cm-1": 678, "symmetry": "B2 (∥ b)", "relative_intensity": 4, "raman_active": true, "kinetic_energy": "Al 29%, O 29%, N 25%"}, {"frequency_cm-1": 751, "symmetry": "B3 (∥ a)", "relative_intensity": 18, "raman_active": true, "kinetic_energy": "N 73%"}, {"frequency_cm-1": 753, "symmetry": "A", "relative_intensity": null, "raman_active": true, "kinetic_energy": "N 66%, Al 19%"}, {"frequency_cm-1": 767, "symmetry": "B1 (∥ c)", "relative_intensity": 0, "raman_active": true, "kinetic_energy": "N 51%, Al 24%, O 21%"}, {"frequency_cm-1": 768, "symmetry": "B2 (∥ b)", "relative_intensity": 0, "raman_active": true, "kinetic_energy": "N 45%, O 27%, Al 23%"}, {"frequency_cm-1": 773, "symmetry": "A", "relative_intensity": null, "raman_active": true, "kinetic_energy": "O 56%, Al 21%, N 19%"}, {"frequency_cm-1": 773, "symmetry": "B3 (∥ a)", "relative_intensity": 100, "raman_active": true, "kinetic_energy": "O 58%, Al 24%, N 17%"}, {"frequency_cm-1": 788, "symmetry": "B2 (∥ b)", "relative_intensity": 100, "raman_active": true, "kinetic_energy": "O 39%, N 33%, Al 23%"}, {"frequency_cm-1": 788, "symmetry": "B1 (∥ c)", "relative_intensity": 21, "raman_active": true, "kinetic_energy": "O 45%, N 28%, Al 22%"}, {"frequency_cm-1": 804, "symmetry": "A", "relative_intensity": null, "raman_active": true, "kinetic_energy": "N 62%, O 19%, Al 17%"}, {"frequency_cm-1": 813, "symmetry": "B3 (∥ a)", "relative_intensity": 30, "raman_active": true, "kinetic_energy": "N 61%, O 19%"}, {"frequency_cm-1": 837, "symmetry": "B1 (∥ c)", "relative_intensity": 35, "raman_active": true, "kinetic_energy": "N 48%, O 27%, Si 15%"}, {"frequency_cm-1": 843, "symmetry": "B2 (∥ b)", "relative_intensity": 36, "raman_active": true, "kinetic_energy": "N 45%, O 28%, Si 16%"}, {"frequency_cm-1": 874, "symmetry": "B1 (∥ c)", "relative_intensity": 87, "raman_active": true, "kinetic_energy": "O 58%, N 20%, Si 18%", "motion": "stretches Si–O"}, {"frequency_cm-1": 888, "symmetry": "A", "relative_intensity": null, "raman_active": true, "kinetic_energy": "O 70%, Al 16%"}, {"frequency_cm-1": 890, "symmetry": "B2 (∥ b)", "relative_intensity": 0, "raman_active": true, "kinetic_energy": "O 54%, N 22%, Si 17%", "motion": "stretches Si–O"}, {"frequency_cm-1": 901, "symmetry": "B3 (∥ a)", "relative_intensity": 0, "raman_active": true, "kinetic_energy": "O 74%, Al 16%"}, {"frequency_cm-1": 917, "symmetry": "A", "relative_intensity": null, "raman_active": true, "kinetic_energy": "O 62%, N 16%, Si 16%"}, {"frequency_cm-1": 920, "symmetry": "B1 (∥ c)", "relative_intensity": 9, "raman_active": true, "kinetic_energy": "N 48%, O 32%"}, {"frequency_cm-1": 928, "symmetry": "B2 (∥ b)", "relative_intensity": 85, "raman_active": true, "kinetic_energy": "N 51%, O 26%, Si 17%", "motion": "stretches Si–N"}, {"frequency_cm-1": 939, "symmetry": "A", "relative_intensity": null, "raman_active": true, "kinetic_energy": "N 80%, Si 17%", "motion": "stretches Si–N"}, {"frequency_cm-1": 941, "symmetry": "B3 (∥ a)", "relative_intensity": 50, "raman_active": true, "kinetic_energy": "N 80%, Si 17%", "motion": "stretches Si–N"}, {"frequency_cm-1": 952, "symmetry": "B2 (∥ b)", "relative_intensity": 0, "raman_active": true, "kinetic_energy": "N 60%, O 33%", "motion": "stretches Si–N"}, {"frequency_cm-1": 968, "symmetry": "B3 (∥ a)", "relative_intensity": 7, "raman_active": true, "kinetic_energy": "O 70%, Si 19%", "motion": "stretches Si–O"}, {"frequency_cm-1": 973, "symmetry": "A", "relative_intensity": null, "raman_active": true, "kinetic_energy": "N 63%, O 19%", "motion": "stretches Si–N"}, {"frequency_cm-1": 976, "symmetry": "B1 (∥ c)", "relative_intensity": 4, "raman_active": true, "kinetic_energy": "N 85%", "motion": "stretches Si–N"}, {"frequency_cm-1": 985, "symmetry": "B3 (∥ a)", "relative_intensity": 14, "raman_active": true, "kinetic_energy": "N 71%", "motion": "stretches Si–N"}, {"frequency_cm-1": 996, "symmetry": "B1 (∥ c)", "relative_intensity": 3, "raman_active": true, "kinetic_energy": "O 42%, N 32%, Si 20%", "motion": "stretches Si–N"}, {"frequency_cm-1": 1007, "symmetry": "B2 (∥ b)", "relative_intensity": 0, "raman_active": true, "kinetic_energy": "N 55%, O 21%", "motion": "stretches Si–N"}]}, "structure": {"cell": {"a": 4.934, "b": 8.066, "c": 11.311}, "sites": [["Sr", "4a", 0.0155, 0.0429, 0.164], ["Al", "4a", 0.0032, 0.1632, 0.8382], ["Al", "4a", 0.0143, 0.4715, 0.0427], ["Si", "4a", 0.0031, 0.2979, 0.5747], ["O", "4a", 0.0452, 0.3466, 0.9169], ["O", "4a", 0.1276, 0.2084, 0.6955], ["O", "4a", 0.1517, 0.3689, 0.1679], ["N", "4a", 0.169, 0.9804, 0.9044], ["N", "4a", 0.21, 0.6565, 0.9922]], "relaxed_in": "r²SCAN", "starting_structure": "a calculated one from the Materials Project"}, "ground_state": {"method": "r²SCAN", "program": "dft", "energy_above_hull_meV_per_atom": 3, "magnetic_order": "none"}, "notes_on_the_results": {"notes": ["The second strongest line, at 773 cm⁻¹, is 100% as strong as the strongest, so a small error could make them change places.", "The Born charges, as means over directions and each element's atoms, are 2.51 for Sr, 2.58 for Al, 3.02 for Si, −2.01 for O and −2.32 for N. A line's dipole needn't follow from the mean Born charges, since their principal values run from −2.97 to −1.42 for O and from −3.09 to −1.58 for N."]}, "run_times": {"this_property": ["r²SCAN DFPT Γ-point phonons, permittivity and Born charges with their ground state (36 atoms, 24 k-points, further k-points of its own for the field's response): 2.2 min on 16 vCPUs (AMD EPYC)."]}}